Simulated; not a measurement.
{"formula": "ZrPdAuZn", "space_group": "F-43m", "property": "optical response and colour of a metal", "method": {"name": "r²SCAN", "program": "dft", "known_error": "In our tests on 21 metals, its reflectance near 633 nm missed the measured one by 4 percentage points in the median, but by 19 to 28 in copper, TiN and AuAl₂, and in an earlier test by 38 in VN."}, "notes": ["The spectrum is that of independent particles, without local fields or spin–orbit coupling. The free electrons' damping isn't calculated, but taken as 0.1 eV. The transitions between bands are smeared by 0.1 eV, and their lifetimes, which would smooth peaks and dips, are left out.", "A reflectance is a flat surface's at normal incidence, and the colour is that of its mirror reflection in daylight. They and ε are means over polarisations. The film is free-standing and has that mean ε, and the sunlight is AM1.5G. The sphere is far smaller than the wavelength, and a value for a range is a mean over photon energy. The dip is the lowest clear local minimum from 390 to 750 nm, and its place is only rough.", "r²SCAN puts the filled d bands of Au too high, so any transitions from them begin too low, in a true metal by some tenths of an eV.", "The lowest plasmon is taken as the first energy at which ε₁ rises through zero with an ε₂ under 2, or under 5 if that zero is sharp. The strongest peak of energy loss can lie far higher. Over 8 eV ε₁ often grazes zero, so the plasmon can be many eV wide, and another zero could have counted. Its energy hasn't been tested against measurement."], "structure": {"cell": {"a": 6.486}, "sites": [["Zr", "4a", 0, 0, 0], ["Pd", "4c", 0.25, 0.25, 0.25], ["Au", "4d", 0.75, 0.75, 0.75], ["Zn", "4b", 0.5, 0.5, 0.5]], "relaxed_in": "r²SCAN", "starting_structure": "a calculated one from the Open Quantum Materials Database"}, "values": {"unscreened_plasma_energy_of_free_electrons_eV": 5.33, "lowest_plasmon_eV": 12.24, "interband_onset_eV": null, "reflectance_percent": {"450 nm": 36, "550 nm": 44, "633 nm": 40, "650 nm": 42}, "permittivity_at_633_nm": {"ε1": 0.12, "ε2": 8.7}, "dip_in_reflectance": {"wavelength_nm": 420, "reflectance_percent": 34}, "interband_ε2": {"0.5 eV": 101, "0.75 eV": 50, "1 eV": 23, "1.25 eV": 14, "1.5 eV": 10, "2 eV": 9.1, "3 eV": 9.0, "5 eV": 11}, "colour_CIELAB": {"L*": 70, "a*": -1, "b*": 7, "C*": 7}, "sunlight_absorbed_by_an_opaque_piece_percent": 40, "daylight_through_a_10_nm_film_percent": 41, "absorption_of_a_small_sphere_in_water_um2_per_um3": {"400 to 700 nm": 21, "700 to 1350 nm": 7.2}, "mean_interband_ε2_from_800_to_2500_nm": 35}, "ground_state": {"method": "r²SCAN", "program": "dft", "energy_above_hull_meV_per_atom": 75, "magnetic_order": "none"}, "notes_on_the_results": {"notes": ["The mean ε₁ first rises through zero at 1.95 eV, but with an ε₂ of 8.6 that is too damped to count as a plasmon. The lowest zero that is sharp, or has little loss, is the plasmon at 12.24 eV.", "Up to 8 eV, the mean ε₂ of the transitions between bands has local peaks of 14 at 3.4 eV, 11 at 5.4 eV and 6.3 at 7.5 eV. It is already over 1 at 0.3 eV, the lowest energy that is looked at, so no onset is given. A clear window, in which it stays under 1 just above the plasmon, is looked for only where the plasmon lies under 5 eV.", "Between 0.5 and 5 eV, a small sphere of it in water absorbs with its most prominent peak at 1.82 eV, where its cross-section for each volume is 26 μm² per μm³ and ε is −3.4 + 7.6i. By 5 eV that cross-section has risen further, to 43. The sphere's plasmon needs ε₁ near −3.5 and a small ε₂."]}, "run_times": {"this_property": ["r²SCAN single point with independent-particle optics (4 atoms, 1,024 k-points, 63 bands, k·p interpolation between the k-points): 43 s on 4 vCPUs (Intel Xeon)."]}}